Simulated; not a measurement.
{"formula": "MgAu5Zn2", "space_group": "Fmm2", "property": "orbital make-up of the electronic states", "method": {"name": "r²SCAN, with Löwdin's projections of the states", "program": "our DFT code", "known_error": "In our tests on 61 crystals, our DFT code and VASP agreed within 0.05 eV on a centre and 1 point on a share nine times in ten, but another choice of orbitals often changes a share by 10 to 60% of itself, and typically moves a centre by 0.1 eV, or by 0.3 for an early metal's d and 0.7 for a metal's p."}, "notes": ["Our DFT code projects the states on free atoms' orbitals, made orthogonal by Löwdin's method, and our own script averages over energy, so counts and shares are approximate.", "A shell's centre is the mean energy of the middle 80% of its filled states, over all its element's atoms, and its marks are the means around their 10% and 90% points. Its count includes its share of the bonds, so a formally empty shell has one too.", "In our tests against measurement (in arXiv:1505.05245 and arXiv:2007.11150), r²SCAN put the d states of Zn and Cd 1.6 to 3.2 eV too high.", "Energies are from the Fermi level, and states are counted down to −12 eV, or −17 for Zn 3d. A shell may have gaps between its marks, so its centre is a mean and needn't be a level. Weight in a distant band can pull a mark far out, and the centre too.", "Densities of states are of both spins, and are converged to about 5%, except beside narrow peaks and in dips. Those at the Fermi level are averaged over about 0.1 eV, so beside a steep edge they take in its tail.", "These states are calculated without spin–orbit coupling, which would split Au 5d."], "caution": "Some of these results are doubtful; see the notes after them.", "structure": {"cell": {"a": 5.797, "b": 9.418, "c": 9.723}, "sites": [["Mg", "4a", 0, 0, 0], ["Au", "4a", 0, 0, 0.4944], ["Au", "8b", 0.25, 0.25, 0.0617], ["Au", "8d", 0.2446, 0, 0.7509], ["Zn", "8c", 0, 0.2432, 0.3104]], "relaxed_in": "r²SCAN", "starting_structure": "a calculated one from the Alexandria database"}, "values": {"filled_shells": {"Au 5d": {"electrons_per_atom": 9.8, "centre_eV": -4.94, "lower_mark_eV": -6.8, "upper_mark_eV": -3.2}, "Zn 3d": {"electrons_per_atom": 10.0, "centre_eV": -7.78, "lower_mark_eV": -8.1, "upper_mark_eV": -6.9}}, "states_at_the_fermi_level_per_eV_per_atom": 0.28, "mean_states_per_eV_per_atom_in_ranges_from_the_fermi_level": {"−1.5 to 0 eV": 0.26, "−0.3 to 0 eV": 0.29, "0 to 0.3 eV": 0.29, "0 to 1.5 eV": 0.27}, "shares_at_the_fermi_level_percent": {"Au 5d": 17, "the rest": 82}, "states_at_the_fermi_level_per_eV_per_atom_of_its_element": {"Au 5d": 0.076, "Zn 3d": 0.005}}, "ground_state": {"method": "r²SCAN", "program": "our DFT code", "energy_above_hull_meV_per_atom": 56, "magnetic_order": "none"}, "notes_on_the_results": {"notes": ["Within 1.5 eV of the Fermi level the density of states, per eV and atom and averaged over about 0.1 eV, is highest (0.38) at −0.90 eV. Within 1.5 eV of the Fermi level it is lowest (0.13) at −1.30 eV.", "The rest of the states lies in shells that aren't named, such as most elements' outer s, or in no orbital, as between the atoms. At the Fermi level it is so large that the named shells are a poor description. Most metals' empty p shells aren't projected on, so their neighbours' counts and shares take in part of that weight."]}, "run_times": {"this_property": ["Our DFT code, r²SCAN single point with density of states (8 atoms, 8×8×8 k-mesh, 15×15×15 k-mesh for the density of states): 51 s on 16 vCPUs (AMD EPYC)."]}}